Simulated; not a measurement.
{"formula": "Cs2ZrBr4F2", "space_group": "C2/m", "property": "orbital make-up of the electronic states", "method": {"name": "r²SCAN+rVV10, with Löwdin's projections of the states", "program": "our DFT code", "known_error": "In our tests on 61 crystals, our DFT code and VASP agreed within 0.05 eV on a centre and 1 point on a share nine times in ten, but another choice of orbitals often changes a share by 10 to 60% of itself, and typically moves a centre by 0.1 eV, or by 0.3 for an early metal's d and 0.7 for a metal's p."}, "notes": ["Our DFT code projects the states on free atoms' orbitals, made orthogonal by Löwdin's method, and our own script averages over energy, so counts and shares are approximate.", "A shell's centre is the mean energy of the middle 80% of its filled states, over all its element's atoms, and its marks are the means around their 10% and 90% points. Its count includes its share of the bonds, so a formally empty shell has one too.", "What a shell has below the lowest energy that is counted, as in the 2s bands of N, O and F, is left out, so its count can be short.", "Energies are from the valence-band top, and states are counted down to −12 eV, or −17 for Cs 5p. A shell may have gaps between its marks, so its centre is a mean and needn't be a level. Weight in a distant band can pull a mark far out, and the centre too.", "The shares of the highest filled and the lowest empty state are means over any states that are degenerate with them. Those within 0.3 eV can differ, since a flatter band nearby can outweigh that state.", "The rest of the states lies in shells that aren't named, such as most elements' outer s, or in no orbital, as between the atoms. Most metals' empty p shells aren't projected on, so their neighbours' counts and shares take in part of that weight.", "The empty d shell of Cs isn't projected on, so the other atoms' shares take in part of that weight.", "These states are calculated without spin–orbit coupling, which would split Br 4p and Cs 5p.", "The remaining notes are on the crystal's structure and ground state.", "The gap of a halide in r²SCAN+rVV10 is typically 25 to 35% too narrow, by our tests."], "structure": {"cell": {"a": 12.199, "b": 7.651, "c": 6.069, "beta": 103.2}, "sites": [["Cs", "4i", 0.3277, 0, 0.6636], ["Zr", "2a", 0, 0, 0], ["Br", "8j", 0.0969, 0.2476, 0.8036], ["F", "4i", 0.1319, 0, 0.2588]], "relaxed_in": "r²SCAN+rVV10", "starting_structure": "a calculated one from the Alexandria database"}, "values": {"filled_shells": {"Cs 5p": {"electrons_per_atom": 6.0, "centre_eV": -6.44, "lower_mark_eV": -6.6, "upper_mark_eV": -6.0}, "Zr 4d": {"electrons_per_atom": 1.9, "centre_eV": -2.89, "lower_mark_eV": -4.4, "upper_mark_eV": -1.4}, "Br 4p": {"electrons_per_atom": 5.5, "centre_eV": -1.14, "lower_mark_eV": -2.5, "upper_mark_eV": -0.3}, "F 2p": {"electrons_per_atom": 5.6, "centre_eV": -3.52, "lower_mark_eV": -4.6, "upper_mark_eV": -2.7}}, "shares_within_0.3_eV_of_the_valence_band_top_percent": {"Br 4p": 96, "F 2p": 2, "Zr 4d": 1, "the rest": 1}, "shares_within_0.3_eV_of_the_conduction_band_bottom_percent": {"Zr 4d": 80, "Br 4p": 15, "the rest": 5}, "shares_of_the_highest_filled_state_percent": {"Br 4p": 100}, "shares_of_the_lowest_empty_state_percent": {"Zr 4d": 79, "Br 4p": 15, "the rest": 6}}, "ground_state": {"method": "r²SCAN+rVV10", "program": "our DFT code", "energy_above_hull_meV_per_atom": 55, "magnetic_order": "none"}, "notes_on_the_results": {"notes": ["The highest energy at which Cs 5p holds most of the states is −6.25 eV, and the next band begins 1.55 eV above that."]}, "run_times": {"this_property": ["Our DFT code, r²SCAN+rVV10 single point with density of states (9 atoms, 80 k-points, 810-point k-mesh for the density of states): 39 s on 16 vCPUs (Intel Xeon)."]}}